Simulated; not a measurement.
{"formula": "MgAgSb", "space_group": "I-4c2", "property": "Mössbauer parameters", "of": {"nucleus": "121Sb"}, "method": {"name": "r²SCAN", "program": "dft", "known_error": "In our tests its isomer shifts missed 16 measured ones by 0.5 mm/s on average, and its quadrupole couplings missed 83 measured ones of various elements, three of them Sb's, by 10% in the median."}, "notes": ["The parameters are for atoms at rest. Velocities are for the γ ray of 37.13 keV. The coupling is eQVzz, for the ground level's tabulated quadrupole moment Q of −543 mb (Stone, IAEA, INDC(NDS)-0833, 2021).", "The isomer shift is against InSb, from the density at the nucleus by a straight line that is fitted to the measured shifts of 16 sites. In our tests that line put InSb itself at +0.47 mm/s, and not at zero. How well it ranks similar crystals hasn't been tested.", "Spin–orbit coupling is left out, which can move the gradients at and beside Sb. In our tests it moved some heavy elements' by next to nothing, and Bi's in Bi₂Se₃ by over half."], "caution": "The crystal's structure or ground state is in some doubt; see the notes after the results.", "values": {"sites": {"Sb": {"isomer_shift_mm_per_s": 0.66, "quadrupole_coupling_mm_per_s": -2.99, "Vzz_1e21_V_per_m2": 6.81, "asymmetry": 0.2, "Vzz_axis": "at 34° to its shortest bond (to Ag)"}}}, "structure": {"cell": {"a": 9.221, "c": 12.653}, "sites": [["Mg", "16i", 0.0276, 0.2809, 0.1133], ["Ag", "4a", 0, 0, 0.25], ["Ag", "4b", 0, 0, 0], ["Ag", "8e", 0.2801, 0.2801, 0.25], ["Sb", "16i", 0.0267, 0.2661, 0.3832]], "relaxed_in": "r²SCAN", "starting_structure": "a measured one from the Crystallography Open Database"}, "ground_state": {"method": "r²SCAN", "program": "dft", "energy_above_hull_meV_per_atom": 23, "magnetic_order": "none"}, "notes_on_the_results": {"notes": ["By Löwdin's projections, Sb's valence shell holds 1.79 s and 4.52 p electrons, of which the p orbital along the axis of Vzz holds 1.45 electrons, and the two across it 1.54 each on average. These counts move charge from anions to cations, so they compare only between sites with like neighbours, and to about 0.03 electron. In our tests an imbalance of under 0.2 electron followed the gradient poorly. In a few test crystals an s electron was worth about −19 mm/s of shift, and a p electron +1.", "The remaining notes are on the crystal's structure and ground state.", "In r²SCAN, a gap as narrow as this crystal's is often half the real one, or less."]}, "run_times": {"this_property": ["r²SCAN single point with electric field gradients (24 atoms, 75 k-points): 49 s on 4 vCPUs (AMD EPYC).", "r²SCAN single point (24 atoms, 75 k-points): 74 s on 4 vCPUs (AMD EPYC).", "Together these used 8.2 vCPU-minutes."]}}